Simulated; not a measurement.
{"formula": "MgZr2Zn6", "space_group": "P6/mmm", "property": "Bader charges", "method": {"name": "r²SCAN, with Bader's analysis of the density", "program": "our DFT code", "known_error": "In our tests on over 100 crystals, our DFT code's and VASP's mean charges of an element differed by 0.01 e in the median, and by about 0.3 e at most, in perchlorates, where our DFT code's match a calculation with all the electrons."}, "notes": ["A Bader charge is not an oxidation state: in a salt it's usually smaller, and in an alloy it also counts how the atoms share the space.", "Our own script averages the atoms' charges, and gives any maximum of the density on a bond between two like atoms of a non-metal or metalloid to those atoms.", "Electrons between the atoms, as in an electride, count as an atom's unless the density has a maximum there."], "caution": "The crystal's structure or ground state is in some doubt; see the notes after the results.", "structure": {"cell": {"a": 7.484, "c": 3.138}, "sites": [["Mg", "1a", 0, 0, 0], ["Zr", "2c", "1/3", "2/3", 0], ["Zn", "6k", 0.3337, 0, 0.5]], "relaxed_in": "r²SCAN", "starting_structure": "a calculated one from the Alexandria database"}, "values": {"mean_charges_e": {"Mg": 1.57, "Zr": 1.32, "Zn": -0.7}, "mean_basin_volumes_Å3": {"Mg": 6.5, "Zr": 15.8, "Zn": 19.0}}, "ground_state": {"method": "r²SCAN", "program": "our DFT code", "energy_above_hull_meV_per_atom": 54, "magnetic_order": "antiferromagnetic"}, "notes_on_the_results": {"notes": ["The remaining notes are on the crystal's structure and ground state.", "Only some starts reach its moments, and DFT often gives such a metal moments that the real one lacks, so this one's may not be real."]}, "run_times": {"this_property": ["Our DFT code, r²SCAN single point with Bader charges (9 atoms, 784 k-points, spin-polarised): 2.2 min on 4 vCPUs (AMD EPYC)."]}}